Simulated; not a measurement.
{"formula": "Mg(SCN)2·4H2O", "space_group": "P2_1/c", "property": "spin–orbit splittings at the band edges", "method": {"name": "r²SCAN with spin–orbit coupling", "program": "dft", "known_error": "In our tests on 11 semiconductors with no atom heavier than tellurium, r²SCAN's split-off energies were typically 5% under the measured ones (in Carrier and Wei, arXiv:cond-mat/0403409), while its gaps are usually too narrow, and its spin splittings have had only one test against measurement (Sakano et al., arXiv:1205.3005)."}, "notes": ["The bands, and so the gap, were made self-consistent with spin–orbit coupling, with no atom moved.", "The crystal has an inversion, which with time reversal keeps every level twofold, so no band's spins are split.", "The remaining notes are on the crystal's structure and ground state.", "In a crystal of molecules, the gap in r²SCAN+rVV10 was typically 35 to 45% narrower than by G₀W₀ in our tests."], "structure": {"cell": {"a": 7.683, "b": 9.063, "c": 7.031, "beta": 112.07}, "sites": [["N", "4e", 0.1866, 0.176, 0.1071], ["H", "4e", 0.1168, 0.693, 0.825], ["H", "4e", 0.2058, 0.5385, 0.896], ["H", "4e", 0.243, 0.5611, 0.3266], ["H", "4e", 0.3198, 0.6273, 0.5429], ["Mg", "2a", 0, 0, 0], ["C", "4e", 0.2829, 0.2197, 0.6434], ["O", "4e", 0.1017, 0.5883, 0.7902], ["O", "4e", 0.2032, 0.619, 0.4213], ["S", "4e", 0.4169, 0.0736, 0.6876]], "relaxed_in": "r²SCAN+rVV10", "starting_structure": "a measured one from the Crystallography Open Database"}, "values": {"r²SCAN_gap_without_the_coupling_eV": 4.69, "r²SCAN_gap_with_the_coupling_eV": 4.69, "valence_top_at": "Γ", "conduction_bottom_at": "Γ", "valence_spin_splitting_meV": 0, "valence_spin_splitting_coefficient_α_eV_Å": 0, "conduction_spin_splitting_meV": 0, "conduction_spin_splitting_coefficient_α_eV_Å": 0}, "ground_state": {"method": "r²SCAN+rVV10", "program": "dft", "energy_above_hull_meV_per_atom": 115, "magnetic_order": "none"}, "notes_on_the_results": {"notes": ["Without the coupling, neither edge is a threefold level that lies clear of the other bands, so no split-off energy is given.", "The remaining notes are on the crystal's structure and ground state.", "Its volume ends 7% smaller and its cell's c ends 6% shorter than in the measured structure from which it began. The calculation leaves out thermal and zero-point expansion."]}, "run_times": {"this_property": ["r²SCAN single point, 2 runs (38 atoms): 9 s (24 k-points) and 21 s (90 k-points) on 4 vCPUs.", "r²SCAN single point with band energies (38 atoms, 24 k-points, bands at 70 k-points): 9 s on 16 vCPUs (AMD EPYC).", "r²SCAN single point with band energies (38 atoms, 24 k-points, bands at 5 k-points): 15 s on 4 vCPUs (Intel Xeon 6975P-C).", "r²SCAN+SOC single point with band energies (38 atoms, 24 k-points, with a search for the band edges over many further k-points): 17 s on 16 vCPUs (AMD EPYC).", "Together these used 9.9 vCPU-minutes."]}}